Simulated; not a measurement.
{"formula": "Cs2RbWF6", "space_group": "Fm-3m", "property": "electric field gradients and quadrupole couplings", "method": {"name": "r²SCAN+U (U = 3 eV on W)", "program": "dft", "known_error": "In our tests on 74 crystals, none a known magnet or with a U, 83 quadrupole couplings lay typically 10% from the measured ones, but small ones can be far off, and in four salts with nearly degenerate d orbitals Fe's Mössbauer splittings were mostly 1.6 to 3 times too large."}, "notes": ["The gradients are for atoms at rest. Vzz is the tensor's principal value of largest size.", "Spin–orbit coupling is left out, which can move the gradients at and beside W. In our tests it moved some heavy elements' by next to nothing, and Bi's in Bi₂Se₃ by over half.", "The gradients are those of the magnetic state, whose order, uneven filling of the orbitals or slight distortion can give a site a gradient or an asymmetry that the structure's symmetry forbids. Where it makes a site's atoms differ, the largest is given.", "The remaining notes are on the crystal's structure and ground state.", "The gap in r²SCAN+U may be too narrow, but a U on Mo or W can also open a gap in a crystal that is really a metal.", "The magnetic orders were compared without spin–orbit coupling, which is strong on W, and can change which is lowest.", "r²SCAN+U can choose the wrong magnetic order, or give one to a crystal that really has none."], "caution": "The crystal's structure or ground state is in some doubt; see the notes after the results.", "values": {"sites": {"Cs": {"Vzz_1e21_V_per_m2": 0.0}, "Rb": {"Vzz_1e21_V_per_m2": 0.0}, "W": {"Vzz_1e21_V_per_m2": 0.0}, "F": {"Vzz_1e21_V_per_m2": 6.68, "asymmetry": 0.0, "Vzz_axis": "along ⟨100⟩ (towards a neighbouring W)"}}}, "structure": {"cell": {"a": 9.437}, "sites": [["Cs", "8c", 0.25, 0.25, 0.25], ["Rb", "4a", 0, 0, 0], ["W", "4b", 0.5, 0.5, 0.5], ["F", "24e", 0.2801, 0, 0]], "relaxed_in": "r²SCAN+U (U = 3 eV on W)", "starting_structure": "a calculated one from the Alexandria database"}, "ground_state": {"method": "r²SCAN+U", "program": "dft", "energy_above_hull_meV_per_atom": 0, "magnetic_order": "ferromagnetic", "kind_of_order_is_decided_in_this_method": false}, "notes_on_the_results": {"notes": ["Among the atoms of F, Vzz lies along 3 different directions.", "By Löwdin's projections, F's p orbital along the axis of Vzz holds 1.83 electrons, and the two across it 1.92 each on average. These counts move charge from anions to cations, so they compare only between sites with like neighbours, and to about 0.03 electron. In our tests an imbalance of under 0.2 electron followed the gradient poorly.", "The remaining notes are on the crystal's structure and ground state.", "The lowest calculated mixture of competing phases rests on the fitted energy of W, with which that metal's compounds are usually off by 0.1 eV for each of its atoms, and seldom by over 0.3. Alloys and other metal-rich compounds of W are left out in r²SCAN+U, and one of them might lower the mixture.", "The magnetic order is undecided, since the lowest states are too close to rank with confidence.", "The gap depends on the order: in r²SCAN+U and on the same k-points, another state, with opposed spins and no net moment, has a gap that is 0.12 eV wider."]}, "run_times": {"this_property": ["r²SCAN+U single point with electric field gradients (10 atoms, 6×6×6 k-mesh, spin-polarised): 21 s on 4 vCPUs (Intel Xeon).", "r²SCAN+U single point (10 atoms, 6×6×6 k-mesh, spin-polarised): 18 s on 4 vCPUs (Intel Xeon).", "Together these used 2.6 vCPU-minutes."]}}